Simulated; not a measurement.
{"formula": "Ca4Zn3F14", "space_group": "P-62m", "property": "orbital make-up of the electronic states", "method": {"name": "r²SCAN, with Löwdin's projections of the states", "program": "our DFT code", "known_error": "In our tests on 61 crystals, our DFT code and VASP agreed within 0.05 eV on a centre and 1 point on a share nine times in ten, but another choice of orbitals often changes a share by 10 to 60% of itself, and typically moves a centre by 0.1 eV, or by 0.3 for an early metal's d and 0.7 for a metal's p."}, "notes": ["Our DFT code projects the states on free atoms' orbitals, made orthogonal by Löwdin's method, and our own script averages over energy, so counts and shares are approximate.", "A shell's centre is the mean energy of the middle 80% of its filled states, over all its element's atoms, and its marks are the means around their 10% and 90% points. Its count includes its share of the bonds, so a formally empty shell has one too.", "What a shell has below the lowest energy that is counted, as in the 2s bands of N, O and F, is left out, so its count can be short.", "In our tests against measurement (in arXiv:1505.05245 and arXiv:2007.11150), r²SCAN put the d states of Zn and Cd 1.6 to 3.2 eV too high.", "Energies are from the valence-band top, and states are counted down to −12 eV, or −17 for Zn 3d. A shell may have gaps between its marks, so its centre is a mean and needn't be a level. Weight in a distant band can pull a mark far out, and the centre too.", "The shares of the highest filled and the lowest empty state are means over any states that are degenerate with them. Those within 0.3 eV can differ, since a flatter band nearby can outweigh that state.", "The empty d shell of Ca is projected on for the shares, and not for the counts.", "The d shell of Ca is wide enough to take in part of the neighbours' states, so its weight in the filled states can be too high.", "The remaining notes are on the crystal's structure and ground state.", "The gap of a halide in r²SCAN is typically 25 to 35% too narrow, by our tests."], "caution": "Some of these results are doubtful; see the notes after them.", "structure": {"cell": {"a": 6.436, "c": 6.964}, "sites": [["Ca", "2c", "1/3", "2/3", 0], ["Ca", "2e", 0, 0, 0.2288], ["Zn", "3g", 0.4128, 0, 0.5], ["F", "2d", "1/3", "2/3", 0.5], ["F", "3f", 0.7365, 0, 0], ["F", "3g", 0.7671, 0, 0.5], ["F", "6i", 0.3862, 0, 0.2192]], "relaxed_in": "r²SCAN", "starting_structure": "a guess, made by putting other elements into another crystal's structure, and relaxing or resizing it with learned potentials"}, "values": {"filled_shells": {"Zn 3d": {"electrons_per_atom": 9.9, "centre_eV": -2.95, "lower_mark_eV": -4.6, "upper_mark_eV": -0.8}, "F 2p": {"electrons_per_atom": 5.8, "centre_eV": -2.27, "lower_mark_eV": -4.5, "upper_mark_eV": -0.9}}, "shares_within_0.3_eV_of_the_valence_band_top_percent": {"F 2p": 59, "Zn 3d": 39, "Ca 3d": 1, "the rest": 1}, "shares_within_0.3_eV_of_the_conduction_band_bottom_percent": {"F 2p": 7, "Ca 3d": 2, "the rest": 90}, "shares_of_the_highest_filled_state_percent": {"F 2p": 61, "Zn 3d": 38, "the rest": 1}, "shares_of_the_lowest_empty_state_percent": {"F 2p": 6, "Ca 3d": 1, "Zn 3d": 1, "the rest": 93}}, "ground_state": {"method": "r²SCAN", "program": "our DFT code", "energy_above_hull_meV_per_atom": 46, "magnetic_order": "none"}, "notes_on_the_results": {"notes": ["The rest of the states lies in shells that aren't named, such as most elements' outer s, or in no orbital, as between the atoms. At the conduction-band bottom it is so large that the named shells are a poor description. Most metals' empty p shells aren't projected on, so their neighbours' counts and shares take in part of that weight."]}, "run_times": {"this_property": ["Our DFT code, r²SCAN single point with density of states, 2 runs (21 atoms, 100 k-points, 800-point k-mesh for the density of states): 28 to 31 s each on 16 vCPUs (AMD EPYC).", "Of these, the runs added for the analysis of the shells (methods run: r²SCAN) used 8.3 vCPU-minutes.", "Of these, the runs added for the analysis of the band edges (methods run: r²SCAN) used 7.5 vCPU-minutes.", "A calculation may also rest on runs that weren't added for it."]}}